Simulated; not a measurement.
{"formula": "KLiPa2S6", "space_group": "R3", "property": "relaxed structure and formation energy", "method": {"name": "r²SCAN+rVV10", "program": "dft", "known_error": "On compounds of Pa to Cm in our tests, with or without rVV10, it missed over 50 measured formation enthalpies by 0.07 to 0.08 eV per atom and 147 volumes by 2.2% on average. Its competing phases and elements may have used any of our builds. Put on one zero, their energies agreed within 0.13 meV per atom in nine of ten, but about one magnetic run in fifty ended in another state."}, "notes": ["The values with spin–orbit coupling rest on a further run, with no atom moved. All the others leave it out. With Pa to Cm we haven't tested the coupling's effect on the formation energy against measurement, and it can differ much between functionals and between programs.", "The hull is built from a list of measured and predicted phases of these elements, in the same method. Most of those were relaxed by a learned potential and then loosely by DFT, which in a few left the potential's cell as it was.", "In our tests the cohesive energies of Th to Cm missed by up to 1 eV per atom.", "A label such as Pa1 counts that element's sites, in the structure's order.", "The formation energy is relative to bcc K, bcc Li, tetragonal Pa and orthorhombic S₈.", "Our list of phases has no other structure of this formula, so none was compared.", "Few compounds of Pa have been made, so a missing competing phase is likelier than usual.", "Protactinium has no stable isotope, so this crystal is radioactive.", "The gap in r²SCAN+rVV10 is typically 20 to 30% too narrow, by our tests.", "With spin–orbit coupling a gap in r²SCAN+rVV10 is usually too narrow, so it needn't be nearer the real one than the gap without."], "values": {"formation_energy_eV_per_atom": -1.684, "energy_above_hull_meV_per_atom": 73, "cohesive_energy_eV_per_atom": 5.16, "band_gap_eV": 1.85, "gap_is_direct": false, "least_direct_gap_eV": 1.86, "density_g_per_cm3": 4.56, "volume_Å3_per_atom": 25.51, "magnetic_order": "none", "formation_energy_with_spin_orbit_eV_per_atom": -1.695, "band_gap_with_spin_orbit_eV": 1.57, "least_direct_gap_with_spin_orbit_eV": 1.58, "dimensions_of_bonding": 3, "is_polar": true, "nearest_neighbours_Å": {"Pa–S": 2.62, "Li–S": 2.77, "K–S": 3.04}, "neighbours": {"K": "12 S (3 at 3.04 and 9 at 3.63 to 3.97 Å)", "Li": "6 S at 2.77 Å [LiS₆ octahedron, angles 77 to 106°]", "Pa1": "6 S (3 at 2.62 and 3 at 2.64 Å) [PaS₆ octahedron, angles 84 to 97°]", "Pa2": "6 S (3 at 2.62 and 3 at 2.64 Å) [PaS₆ octahedron, angles 82 to 97°]", "S1": "2 Pa at 2.64 Å, 1 Li at 2.77 Å and 2 K at 3.63 and 3.87 Å", "S2": "2 Pa at 2.62 Å, 1 Li at 2.77 Å and 1 K at 3.04 Å"}, "shortest_distances_of_other_pairs_Å": {"Li–Pa": 3.55}, "lowest_mixture_of_other_formulas": [{"formula": "KPaS3", "space_group": "R-3", "share_of_atoms": 0.5, "formation_energy_eV_per_atom": -1.785, "structure_is_by_analogy": true}, {"formula": "Li3PaS4", "space_group": "P2/c", "share_of_atoms": 0.267, "formation_energy_eV_per_atom": -1.688, "structure_is_from": "Alexandria"}, {"formula": "Pa2S5", "space_group": "C2/c", "share_of_atoms": 0.233, "formation_energy_eV_per_atom": -1.776, "structure_is_from": "Alexandria"}], "energy_above_that_mixture_meV_per_atom": 73}, "structure": {"cell": {"a": 6.994, "c": 18.066}, "sites": [["K", "3a", 0, 0, 0], ["Li", "3a", 0, 0, 0.4478], ["Pa", "3a", 0, 0, 0.2512], ["Pa", "3a", 0, 0, 0.7618], ["S", "9b", 0.0018, 0.3654, 0.5077], ["S", "9b", 0.0075, 0.5703, 0.0099]], "relaxed_in": "r²SCAN+rVV10", "before_relaxation": {"source": "a calculated one from the Alexandria database", "space_group": "R3", "cell": {"a": 7.064, "c": 18.289}, "sites": [["K", "3a", 0, 0, 0], ["Li", "3a", 0, 0, 0.4422], ["Pa", "3a", 0, 0, 0.2507], ["Pa", "3a", 0, 0, 0.7606], ["S", "9b", 0.0009, 0.375, 0.5061], ["S", "9b", 0.0083, 0.5639, 0.0092]]}}, "notes_on_the_results": {"notes": ["DFT reaches this structure both by itself and after a learned potential has taken the relaxation's first steps. No distortion of lower symmetry was looked for, except any that an order of spins or orbitals brings, so the crystal may be unstable against one.", "Through its 6 S, Li shares a face with 1 Pa, edges with 3 Pa, and corners with 3 Pa. Through its 6 S, Pa1 shares a face with 1 Li, and corners with 3 Li and 6 Pa (Pa–S–Pa 138 to 159°). Through its 6 S, Pa2 shares edges with 3 Li, and corners with 6 Pa (Pa–S–Pa 138 to 159°). That count leaves out K.", "No moments survive from a start with parallel spins.", "The band gap is indirect, from a point near k = (0, 0.1, 0.26) to a point near k = (0.02, 0.46, 0.38). The least direct gap lies at a point near k = (0.11, 0, 0.28). Here k is in the reciprocal axes of the conventional cell."]}, "run_times": {"relaxation_and_ground_state": ["The learned potential PET-MAD, first guess at the structure, which DFT may not use (10 atoms): 11 s on 4 vCPUs (AMD EPYC).", "r²SCAN+rVV10 single point, 4 runs (10 atoms): from 11 s (3×3×3 k-mesh) to 27 s (162 k-points) on 4 vCPUs (Intel Xeon), summing to 87 s.", "r²SCAN+rVV10 relaxation (10 atoms, 50 k-points, 7 steps): 8 s on 16 vCPUs (AMD EPYC).", "r²SCAN+rVV10 relaxation (10 atoms, 3×3×3 k-mesh, 5 steps): 22 s on 4 vCPUs (Intel Xeon).", "r²SCAN+rVV10 single point with band energies, 2 runs (10 atoms, 50 k-points): 22 s (bands at 30 k-points) and 25 s (bands at 42 k-points) on 4 vCPUs (Intel Xeon).", "r²SCAN+rVV10 single point with band energies (10 atoms, 50 k-points, bands at 52 k-points): 14 s on 16 vCPUs (Intel Xeon).", "r²SCAN+rVV10+SOC single point with band energies, 2 runs (10 atoms, 3×3×3 k-mesh): 11 s (bands at 12 k-points) and 12 s (with a search for the band edges over many further k-points) on 16 vCPUs (Intel Xeon).", "Together these used 23 vCPU-minutes."]}}